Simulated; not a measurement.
{"formula": "Co8Ge2B3", "space_group": "Pmmn", "property": "magnetic ground state among collinear orders", "method": {"name": "r²SCAN", "program": "dft", "known_error": "On metals of V to Ni other than oxides and halides in our tests, it told rightly whether a magnet has a net moment or is an antiferromagnet in 82 of 96, made strong magnets' net moments 14% too large on average, and gave moments to 13 of 22 that have no magnetic order. Its competing phases and elements may have used any of our builds. Put on one zero, their energies agreed within 0.13 meV per atom in nine of ten, but about one magnetic run in fifty ended in another state."}, "notes": ["The moments are spins alone, and a site's is that within a sphere whose radius is about 0.4 of its atom's shortest bond.", "A label such as Co1 counts that element's sites, in the structure's order.", "r²SCAN puts the magnetic metals Cr, Fe and Co too low in energy beside many of their compounds, so one that has been made can seem unstable, most of all where that element is among its competing phases.", "Plain r²SCAN's moments in the antiferromagnetic metals that we tested were about right where the measured ones are large, but 1 to 2 μB too high where those are about 2 μB or less. Plain r²SCAN also gives moments, small or large, to many metals that have no magnetic order."], "caution": "Some of these results are doubtful; see the notes after them.", "values": {"magnetic_order": "antiferromagnetic", "kind_of_order_is_decided_in_this_method": false, "net_moment_μB_per_formula_unit": 0.0, "site_moments_μB": {"Co1": [1.66, -1.66], "Co2": [1.36, -1.36], "Co4": [1.22, -1.22], "Co5": [1.26, -1.26], "B1": [0.06, -0.06]}, "list_of_orders": [{"order": "the ground state's order (spins opposed in none of the Co4–Co5 pairs at 2.47 Å, none of the Co5–Co5 pairs at 2.51 Å, none of the Co2–Co5 pairs at 2.58 Å and all of the Co4–Co4 pairs at 3.84 Å)", "energy_meV_per_magnetic_atom": -1.6}, {"order": "parallel spins", "energy_meV_per_magnetic_atom": 0}, {"order": "spins opposed in half of the Co4–Co5 pairs at 2.47 Å, none of the Co5–Co5 pairs at 2.51 Å, none of the Co2–Co5 pairs at 2.58 Å and none of the Co4–Co4 pairs at 3.84 Å", "energy_meV_per_magnetic_atom": 14.9}, {"order": "spins opposed in all of the Co4–Co5 pairs at 2.47 Å, none of the Co5–Co5 pairs at 2.51 Å, none of the Co2–Co5 pairs at 2.58 Å and all of the Co4–Co4 pairs at 3.84 Å", "energy_meV_per_magnetic_atom": 34}]}, "structure": {"origin_choice": 2, "cell": {"a": 2.848, "b": 14.964, "c": 6.008}, "sites": [["Co", "2a", 0.25, 0.25, 0.0427], ["Co", "2b", 0.25, 0.75, 0.3031], ["Co", "4e", 0.25, 0.0233, 0.2193], ["Co", "4e", 0.25, 0.1082, 0.6239], ["Co", "4e", 0.25, 0.6662, 0.6781], ["Ge", "4e", 0.25, 0.6165, 0.0452], ["B", "2a", 0.25, 0.25, 0.4483], ["B", "4e", 0.25, 0.5322, 0.5465]], "relaxed_in": "r²SCAN", "starting_structure": "a guess, made by putting other elements into another crystal's structure, and relaxing or resizing it with learned potentials"}, "ground_state": {"method": "r²SCAN", "program": "dft", "energy_above_hull_meV_per_atom": 69}, "notes_on_the_results": {"notes": ["By their coarse meshes of k-points, the list's energies can be several meV off.", "The magnetic order is undecided, since the lowest states are too close to rank with confidence. One of them has a net moment of 7.9 μB per formula unit, and the values are for another. Spins are parallel out to 3.79 Å, and opposed in all of the Co4–Co4 pairs at 3.84 Å and in none of the Co2–Co5 pairs at 3.84 Å.", "This is the lowest state found from 69 collinear starts. The list's distances and energies, per magnetic atom, are from rougher runs with fewer k-points, on the structure relaxed from parallel spins. With the two compared states relaxed and with the full k-points, this state lies 1.7 meV per magnetic atom below parallel spins. The list leaves out further states, from +15.0 up. The atoms that count as magnetic here are 3/4 of the Co."]}}